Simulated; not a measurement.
{"formula": "CuAsF5", "space_group": "C2/c", "property": "magnetic ground state among collinear orders", "method": {"name": "r²SCAN+rVV10", "program": "dft", "known_error": "On insulators without a U in our tests, it told rightly whether a magnet has a net moment or is an antiferromagnet in 124 of 135, missed measured ordered moments by 0.4 μB on average, and gave an order to 9 of 22 that really have none. Its competing phases and elements may have used one too. Put on one zero, their energies agreed within 0.13 meV per atom in nine of ten, but about one magnetic run in fifty ended in another state."}, "notes": ["The moments are spins alone, and a site's is that within a sphere whose radius is about 0.4 of its atom's shortest bond.", "A label such as F3 counts that element's sites, in the structure's order.", "Without a U, the gap in r²SCAN+rVV10 of a compound with moments on an open d shell can be several times too narrow."], "caution": "Some of these results are doubtful; see the notes after them.", "values": {"magnetic_order": "antiferromagnetic", "kind_of_order_is_decided_in_this_method": true, "net_moment_μB_per_formula_unit": 0.0, "site_moments_μB": {"Cu": [0.74, -0.74], "F3": [0.05, -0.05]}, "list_of_orders": [{"order": "spins opposed in all of the Cu–Cu pairs at 3.55 Å and all at 5.12 Å", "energy_meV_per_magnetic_atom": -27}, {"order": "the ground state's order (spins opposed in all of the Cu–Cu pairs at 3.55 Å and none at 5.12 Å)", "energy_meV_per_magnetic_atom": -27}, {"order": "spins opposed in all of the Cu–Cu pairs at 3.55 Å and half at 5.12 Å", "energy_meV_per_magnetic_atom": -27}, {"order": "spins opposed in half of the Cu–Cu pairs at 3.55 Å and all at 5.12 Å", "energy_meV_per_magnetic_atom": -13.4}, {"order": "parallel spins", "energy_meV_per_magnetic_atom": 0}]}, "structure": {"cell": {"a": 6.682, "b": 7.729, "c": 7.193, "beta": 100.56}, "sites": [["Cu", "4a", 0, 0, 0], ["As", "4e", 0, 0.4385, 0.25], ["F", "4e", 0, 0.9343, 0.25], ["F", "8f", 0.1197, 0.2794, 0.1366], ["F", "8f", 0.2245, 0.4204, 0.4745]], "relaxed_in": "r²SCAN+rVV10", "starting_structure": "a calculated one from the Alexandria database"}, "ground_state": {"method": "r²SCAN+rVV10", "program": "dft", "energy_above_hull_meV_per_atom": 59}, "notes_on_the_results": {"notes": ["By their coarse meshes of k-points, the list's energies can be several meV off.", "Spins are opposed in all of the Cu–Cu pairs at 3.60 Å and in none at 5.11 Å. The spins form alternating (001) layers, 3.5 Å apart. The pairs that F bridges at over 140° are Cu–F–Cu at 3.60 Å (148°), all opposed.", "This is the lowest state found from 15 collinear starts. The list's distances and energies, per Cu, are from rougher runs with fewer k-points, on the structure relaxed from parallel spins. With the two compared states relaxed and with the full k-points, this state lies 32 meV per Cu below parallel spins. The order that is lowest in the list has no final run to set against this one, so the pattern of the opposed spins is in doubt. The list leaves out further states, from −13.4 up."]}}